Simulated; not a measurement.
{"formula": "PaTcPO", "space_group": "P4/nmm", "property": "relaxed structure and formation energy", "method": {"name": "r²SCAN", "program": "dft", "known_error": "On compounds of Pa to Cm in our tests, with or without rVV10, it missed over 50 measured formation enthalpies by 0.07 to 0.08 eV per atom and 147 volumes by 2.2% on average. Its competing phases and elements may have used any of our builds. Put on one zero, their energies agreed within 0.13 meV per atom in nine of ten, but about one magnetic run in fifty ended in another state."}, "notes": ["A learned potential took the relaxation's first steps, and DFT finished it. No distortion of lower symmetry was looked for, except any that an order of spins or orbitals brings, so the crystal may be unstable against one.", "The values with spin–orbit coupling rest on a further run, with no atom moved and the spins started along c. All the others leave it out. With Pa to Cm we haven't tested the coupling's effect on the formation energy against measurement, and it can differ much between functionals and between programs.", "The hull is built from a list of measured and predicted phases of these elements, in the same method. Most of those were relaxed by a learned potential and then loosely by DFT, which in a few left the potential's cell as it was.", "In our tests the cohesive energies of 22 transition metals missed by 0.4 eV per atom on average, and a compound carries its elements' errors in proportion.", "In our tests the cohesive energies of Th to Cm missed by up to 1 eV per atom.", "The density takes Tc's mass number as 98.", "The states at the Fermi level are averaged over about 0.1 eV.", "Our list of phases has no other structure of this formula, so none was compared.", "Few compounds of Pa have been made, so a missing competing phase is likelier than usual.", "A partly filled 5f shell has several states in r²SCAN, and a calculation can end in one that is up to 0.1 eV per atom above the lowest, with another gap and another ranking of the magnetic orders. In our tests, r²SCAN's volumes for metals with moments on uranium, plutonium or americium ran from 6% too small to 15% too large.", "DFT can miss strong correlation in the 5f bands of protactinium, so the real states at the Fermi level may be quite different.", "r²SCAN can give a metal moments that are too large, or that the real one lacks, and can choose the wrong order."], "caution": "Some of these results are doubtful; see the notes after them.", "values": {"formation_energy_eV_per_atom": -2.031, "energy_above_hull_meV_per_atom": 10, "cohesive_energy_eV_per_atom": 6.75, "band_gap_eV": 0.0, "states_at_fermi_level_per_eV_per_atom": 0.4, "unenhanced_sommerfeld_coefficient_mJ_per_K2_per_mol_of_atoms": 0.94, "density_g_per_cm3": 10.17, "volume_Å3_per_atom": 15.35, "magnetic_order": "ferromagnetic", "kind_of_order_is_decided_in_this_method": true, "net_moment_μB_per_formula_unit": 0.81, "formation_energy_with_spin_orbit_eV_per_atom": -2.04, "band_gap_with_spin_orbit_eV": 0.0, "states_at_fermi_level_with_spin_orbit_per_eV_per_atom": 0.5, "dimensions_of_bonding": 3, "is_polar": false, "nearest_neighbours_Å": {"Tc–P": 2.34, "Pa–O": 2.38}, "neighbours": {"Pa": "4 O at 2.38 Å, 4 P at 3.14 Å and 4 Tc at 3.22 Å [1 more P at 3.71 Å]", "Tc": "4 P at 2.34 Å, 4 Tc at 2.85 Å and 4 Pa at 3.22 Å [TcP₄ tetrahedron, angles 105 to 119°]", "P": "4 Tc at 2.34 Å and 4 Pa at 3.14 Å", "O": "4 Pa at 2.38 Å"}, "shortest_distances_of_other_pairs_Å": {"Pa–Pa": 3.81}, "lowest_mixture_of_other_formulas": [{"formula": "Pa4Tc7P6", "space_group": "Im-3m", "share_of_atoms": 0.447, "formation_energy_eV_per_atom": -1.023, "structure_is_from": "Alexandria"}, {"formula": "PaO2", "space_group": "Fm-3m", "share_of_atoms": 0.375, "formation_energy_eV_per_atom": -3.833, "structure_is_from": "the Materials Project"}, {"formula": "TcP", "space_group": "Pnma", "share_of_atoms": 0.132, "formation_energy_eV_per_atom": -0.633, "structure_is_by_analogy": true}, {"formula": "Pa3P4", "space_group": "I-43d", "share_of_atoms": 0.046, "formation_energy_eV_per_atom": -1.363, "structure_is_from": "the Materials Project"}], "energy_above_that_mixture_meV_per_atom": 10}, "structure": {"origin_choice": 2, "cell": {"a": 4.027, "c": 7.571}, "sites": [["Pa", "2c", 0.25, 0.25, 0.3326], ["Tc", "2a", 0.75, 0.25, 0], ["P", "2c", 0.25, 0.25, 0.8425], ["O", "2b", 0.75, 0.25, 0.5]], "relaxed_in": "r²SCAN", "before_relaxation": {"source": "a calculated one from the Alexandria database", "space_group": "P4/nmm", "origin_choice": 2, "cell": {"a": 3.998, "c": 7.724}, "sites": [["Pa", "2c", 0.25, 0.25, 0.3337], ["Tc", "2a", 0.75, 0.25, 0], ["P", "2c", 0.25, 0.25, 0.8356], ["O", "2b", 0.75, 0.25, 0.5]]}}, "notes_on_the_results": {"notes": ["Through its 4 P and 4 O, Pa shares faces with 4 Pa, edges with 4 Pa and 4 Tc, and corners with 4 Pa and 8 Tc. Through its 4 P, Tc shares edges with 4 Pa and 4 Tc, and corners with 8 Pa and 4 Tc (Tc–P–Tc 119°).", "The formation energy is relative to tetragonal Pa, hcp Tc, black P (measured enthalpies usually start from red P or else from white P, which lies higher) and O₂ molecules.", "The moments on protactinium are the spins alone, without the orbital moment, which opposes the spin and is usually as large or larger. The real moments on protactinium, and their order, may be quite different, and in many such metals they vanish.", "Technetium and protactinium have no stable isotopes, so this crystal is radioactive."]}, "run_times": {"relaxation_and_ground_state": ["The learned potential PET-MAD, first guess at the structure, which DFT may not use (8 atoms): 9 s on 4 vCPUs (AMD EPYC).", "r²SCAN single point, 8 runs: from 14 s (8 atoms, 72 k-points, spin-polarised) to 49 s (8 atoms, 720 k-points, spin-polarised) on 4 vCPUs (Intel Xeon), summing to 3.9 min.", "r²SCAN single point, 2 runs (spin-polarised): 18 s (32 atoms, 90 k-points, light settings) and 21 s (16 atoms, 392 k-points) on 16 vCPUs.", "r²SCAN relaxation, 2 runs (8 atoms, spin-polarised): 13 s (294 k-points, 6 steps) and 21 s (784 k-points, 5 steps) on 16 vCPUs (Intel Xeon).", "r²SCAN single point, 3 runs (spin-polarised, light settings): from 1.8 min (8 atoms, 294 k-points) to 2.5 min (16 atoms, 144 k-points) on 4 vCPUs (Intel Xeon), summing to 6.3 min.", "r²SCAN single point, 2 runs (16 atoms, 144 k-points, spin-polarised, light settings): 11 to 29 s each on 16 vCPUs.", "r²SCAN single point with band energies (8 atoms, 784 k-points, bands at 160 k-points, spin-polarised): 7 s on 16 vCPUs (AMD EPYC).", "r²SCAN single point with density of states (8 atoms, 144 k-points, 1,152-point k-mesh for the density of states, spin-polarised): 12 s on 16 vCPUs (Intel Xeon).", "r²SCAN+SOC single point with density of states (8 atoms, 144 k-points, 1,152-point k-mesh for the density of states): 33 s on 16 vCPUs (Intel Xeon).", "Together these used 85 vCPU-minutes."]}}